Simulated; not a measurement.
{"formula": "K6TiF12", "space_group": "R-3", "property": "electric field gradients and quadrupole couplings", "method": {"name": "r²SCAN", "program": "dft", "known_error": "In our tests on 74 crystals, none a known magnet or with a U, 83 quadrupole couplings lay typically 10% from the measured ones, but small ones can be far off, and in four salts with nearly degenerate d orbitals Fe's Mössbauer splittings were mostly 1.6 to 3 times too large."}, "notes": ["The gradients are for atoms at rest. Vzz is the tensor's principal value of largest size. A coupling is the size of eQVzz/h, for the isotope's tabulated quadrupole moment Q (Stone, IAEA, INDC(NDS)-0833, 2021). A site's number counts its element's sites in the structure's order.", "The gradients are those of the magnetic state, whose order, uneven filling of the orbitals or slight distortion can give a site a gradient or an asymmetry that the structure's symmetry forbids. Where it makes a site's atoms differ, the largest is given. An NQR line leaves out the hyperfine field of that order, which would split it.", "The remaining notes are on the crystal's structure and ground state.", "r²SCAN can give a metal moments that are too large, or that the real one lacks, and can choose the wrong order."], "caution": "Some of these results are doubtful; see the notes after them.", "values": {"sites": {"K": {"Vzz_1e21_V_per_m2": -1.96, "asymmetry": 0.83, "isotope": "39K", "quadrupole_coupling_size_MHz": 2.86, "highest_NQR_line_MHz": 1.59}, "Ti": {"Vzz_1e21_V_per_m2": 1.21, "asymmetry": 0.0, "Vzz_axis": "along c", "isotope": "49Ti", "quadrupole_coupling_size_MHz": 7.25, "highest_NQR_line_MHz": 1.55}, "F1": {"Vzz_1e21_V_per_m2": 4.63, "asymmetry": 0.08}, "F2": {"Vzz_1e21_V_per_m2": 16.4, "asymmetry": 0.04}}}, "structure": {"cell": {"a": 10.896, "c": 10.353}, "sites": [["K", "18f", 0.069, 0.4771, 0.3199], ["Ti", "3a", 0, 0, 0], ["F", "18f", 0.0438, 0.1596, 0.8982], ["F", "18f", 0.0731, 0.2536, 0.3991]], "relaxed_in": "r²SCAN", "starting_structure": "a calculated one from the Alexandria database"}, "ground_state": {"method": "r²SCAN", "program": "dft", "energy_above_hull_meV_per_atom": 62, "magnetic_order": "ferromagnetic", "kind_of_order_is_decided_in_this_method": false}, "notes_on_the_results": {"notes": ["At K, F1 and F2, a coarser mesh of k-points may change the gradient by up to a quarter, or by 0.04 × 10²¹ V/m² where it is small.", "Where the asymmetry is near 1, Vzz's sign and axis say little.", "The remaining notes are on the crystal's structure and ground state.", "The magnetic order is undecided, since the lowest states are too close to rank with confidence.", "The ground state's Fermi level lies less than 0.1 eV above a gap of about 1.1 eV, with 1 electron between them for every 19 atoms, and less than 0.1 eV below a gap of about 3.4 eV, with 2 holes between them for every 19 atoms. The crystal's carriers and moments are those of holes in its anions' p bands. A functional without exact exchange spreads such holes too far, and so can a hybrid on the same symmetric structure. A real crystal would probably trap them, on single anions or in bonds between two, and not be a magnetic metal."]}, "run_times": {"this_property": ["r²SCAN single point with electric field gradients, 2 runs (19 atoms, spin-polarised): 46 s (275 k-points) and 83 s (540 k-points) on 16 vCPUs (Intel Xeon)."]}}